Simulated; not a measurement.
{"formula": "YMgSb2", "space_group": "P4/nmm", "property": "magnetic moments under pressure", "method": {"name": "r²SCAN+rVV10, from cells of slightly less and more volume with the shape and atoms relaxed, at 0 K", "program": "dft", "known_error": "In our tests of r²SCAN on three strongly magnetic metals, the net moment's fall with pressure was within 12% of the measured one in two of them, but three times too small in YFe₂, and in 29 crystals whose d ln m/d ln V was 1 or more, another meta-GGA found no magnetic order in half, and typically differed by a factor of two in the rest."}, "notes": ["The values leave out spin–orbit coupling.", "The remaining notes are on the crystal's structure and ground state.", "r²SCAN+rVV10 can give a metal moments that are too large, or that the real one lacks, and can choose the wrong order."], "caution": "The crystal's structure or ground state is in some doubt; see the notes after the results.", "structure": {"origin_choice": 2, "cell": {"a": 4.342, "c": 10.851}, "sites": [["Y", "2c", 0.25, 0.25, 0.2846], ["Mg", "2a", 0.75, 0.25, 0], ["Sb", "2b", 0.75, 0.25, 0.5], ["Sb", "2c", 0.25, 0.25, 0.8201]], "relaxed_in": "r²SCAN+rVV10", "starting_structure": "a calculated one from the Alexandria database"}, "values": {"log_moment_slope_with_log_volume": -0.01, "hydrostatic_bulk_modulus_GPa": 59.2}, "ground_state": {"method": "r²SCAN+rVV10", "program": "dft", "energy_above_hull_meV_per_atom": 123, "magnetic_order": "ferromagnetic", "kind_of_order_is_decided_in_this_method": false}, "notes_on_the_results": {"notes": ["With 2% less and more volume (steps of 0.02 in ln V), and the shape and atoms relaxed, in the same magnetic order, the pressure changes by +1.24 and −1.13 GPa, which is a bulk modulus of 59.2 GPa. Each 1% of volume changes a by 0.32% and c by 0.35%.", "The integral of the spin density's size, which is 0.13 μB per atom, changes by −0.19% when squeezed and by −0.23% when stretched, so d ln m/d ln V is −0.01. The net moment changes by +0.001 and −0.003 μB per formula unit.", "The remaining notes are on the crystal's structure and ground state.", "The magnetic order is undecided, since a rougher run with opposed spins, which are slight within the atomic spheres, ended near or below parallel spins and wasn't followed up."]}, "run_times": {"this_property": ["r²SCAN+rVV10 relaxation in a fixed cell, 7 runs (8 atoms, 432 k-points, spin-polarised): from 8 s (2 steps) to 42 s (3 steps) on 16 vCPUs, summing to 2.9 min."]}}